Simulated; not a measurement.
{"formula": "NbRh3", "space_group": "Pm-3m", "property": "relaxed structure and ground state", "method": {"name": "revPBE+D3", "program": "dft", "in_general": "The crystal is relaxed with density functional theory in a plane-wave PAW code, using revPBE+D3, with spin. That is revPBE, a GGA functional, with the D3(BJ) correction for dispersion forces. DFT starts from a learned potential's guess (PET-MAD or PET-OMat) where that lies near the starting structure, and from the starting structure too where the guess goes far. A few collinear magnetic orders are tried wherever a moment survives, and the relaxation keeps the starting symmetry unless such an order lowers it. All this is at 0 K, for perfectly ordered crystals, without zero-point energy, spin–orbit coupling or a Hubbard U."}, "values": {"volume_Å3_per_atom": 14.08, "density_g_per_cm3": 11.84, "formation_energy_eV_per_atom": -0.556, "band_gap_eV": 0.0, "magnetic_order": "none"}, "structure": {"cell": {"a": 3.833}, "sites": [["Nb", "1a", 0, 0, 0], ["Rh", "3c", 0, 0.5, 0.5]], "relaxed_in": "revPBE+D3", "starting_structure": "a measured one from the Crystallography Open Database", "before_relaxation": {"space_group": "Pm-3m", "cell": {"a": 3.857}, "sites": [["Nb", "1a", 0, 0, 0], ["Rh", "3c", 0, 0.5, 0.5]]}}, "measured": ["Measured at an unlisted temperature: a = 3.857 Å (Transactions of the Metallurgical Society of AIME 230, 1250, 1964; COD 1539040). The relaxed volume is 1.9% smaller."], "notes_on_the_results": {"notes": ["Relaxed NbRh₃: space group Pm-3m, 4 atoms in the primitive cell, 14.08 Å³ per atom, 11.84 g/cm³", "Neighbours: Nb has 12 Rh at 2.71 Å [cuboctahedron]. Rh has 4 Nb at 2.71 Å and 8 Rh at 2.71 Å [cuboctahedron]. The shortest Nb–Nb distance is 3.83 Å.", "Formation energy: −0.556 eV per atom, from bcc Nb (space group Im-3m) and fcc Rh (space group Fm-3m).", "Magnetism: no moments. No lower state came from starting with parallel spins.", "Band gap (revPBE+D3): none, so it is a metal. The density of states at the Fermi level, averaged over about 0.1 eV, is 0.52 per eV per atom."]}, "run_times": {"this_calculation": ["revPBE+D3 single point, 4 runs (4 atoms): from 2 s (9×9×9 k-mesh, light settings) to 6 s (9×9×9 k-mesh, spin-polarised, light settings) on 4 vCPUs, summing to 15 s.", "revPBE+D3 relaxation, 2 runs (4 atoms): 10 s (686 k-points, 5 steps) and 11 s (3,456 k-points, 2 steps) on 4 vCPUs (AMD EPYC).", "revPBE+D3 single point with band energies (4 atoms, 864 k-points, bands at 140 k-points): 3 s on 4 vCPUs (AMD EPYC).", "s-dftd3, D3 dispersion energies at several volumes (4 atoms): 1 s on 4 vCPUs (AMD EPYC).", "Together these used 2.7 vCPU-minutes."]}}